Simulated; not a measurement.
{"formula": "Cs3(BF4)F2", "space_group": "Cmc2_1", "property": "Bader charges", "method": {"name": "r²SCAN, with Bader's analysis of the density", "program": "our DFT code", "known_error": "In our tests on over 100 crystals, our DFT code's and VASP's mean charges of an element differed by 0.01 e in the median, and by about 0.3 e at most, in perchlorates, where our DFT code's match a calculation with all the electrons."}, "notes": ["A Bader charge is not an oxidation state: in a salt it's usually smaller, and in an alloy it also counts how the atoms share the space.", "Our own script averages the atoms' charges, and gives any maximum of the density on a bond between two like atoms of a non-metal or metalloid to those atoms.", "The remaining notes are on the crystal's structure and ground state.", "The gap of a halide in r²SCAN is typically 25 to 35% too narrow, by our tests."], "caution": "The crystal's structure or ground state is in some doubt; see the notes after the results.", "structure": {"cell": {"a": 11.231, "b": 12.819, "c": 6.869}, "sites": [["Cs", "4a", 0, 0.0983, 0], ["Cs", "8b", 0.1963, 0.3892, 0.0434], ["B", "4a", 0, 0.324, 0.5837], ["F", "4a", 0, 0.3263, 0.3801], ["F", "4a", 0, 0.4266, 0.6576], ["F", "8b", 0.1019, 0.2719, 0.652], ["F", "8b", 0.1666, 0.0157, 0.2702]], "relaxed_in": "r²SCAN", "starting_structure": "a calculated one from the Alexandria database"}, "values": {"mean_charges_e": {"Cs": 0.91, "B": 2.52, "F": -0.87}, "mean_basin_volumes_Å3": {"Cs": 38.4, "B": 1.0, "F": 18.1}}, "ground_state": {"method": "r²SCAN", "program": "our DFT code", "energy_above_hull_meV_per_atom": 55, "magnetic_order": "none"}, "notes_on_the_results": {"notes": ["The basins leave out 9% of the cell, where the density is under 0.001 electrons per bohr³.", "The remaining notes are on the crystal's structure and ground state.", "The crystal's relaxation moved far from the starting structure.", "Started from a learned potential's guess instead, DFT relaxes the crystal into another form, with space group Cmc2_1 and 22.15 Å³ per atom, which is 18 meV per atom lower, and which the energy above the hull doesn't count."]}, "run_times": {"this_property": ["Our DFT code, r²SCAN single point with Bader charges (20 atoms, 90 k-points): 86 s on 4 vCPUs (Intel Xeon)."]}}